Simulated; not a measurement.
{"formula": "SnNbS2", "space_group": "P6_3/mmc", "property": "band gap", "method": {"name": "HSE06, without phonons or spin–orbit coupling, but for the values that name the coupling", "program": "dft", "known_error": "In our tests HSE06 closed several narrow gaps, of up to 0.3 eV, and an optical one of 0.75 eV. A zero can also be false where the real crystal has a lower symmetry."}, "notes": ["The calculation keeps the crystal's symmetry, so it could miss a gap that needs orbitals or charges to order, or atoms to pair."], "structure": {"cell": {"a": 3.346, "c": 17.472}, "sites": [["Sn", "2a", 0, 0, 0], ["Nb", "2c", "1/3", "2/3", 0.25], ["S", "4e", 0, 0, 0.1612]], "relaxed_in": "r²SCAN", "starting_structure": "a measured one from the Crystallography Open Database"}, "values": {"band_gap_eV": 0.0, "band_gap_with_spin_orbit_eV": 0.0}, "ground_state": {"method": "r²SCAN", "program": "dft", "energy_above_hull_meV_per_atom": 0, "band_gap_eV": 0.0, "band_gap_with_spin_orbit_eV": 0.0, "magnetic_order": "none"}, "notes_on_the_results": {"notes": ["When HSE06 is made self-consistent with spin–orbit coupling, there is still no gap."]}, "run_times": {"this_property": ["HSE06 single point with band energies (8 atoms, 128 k-points, bands at 4 k-points): 69 s on 16 vCPUs (AMD EPYC).", "HSE06 single point (8 atoms, 128 k-points): 16 s on 16 vCPUs (AMD EPYC).", "r²SCAN+SOC single point with band energies (8 atoms, 200 k-points, with a search for the band edges): 32 s on 16 vCPUs (AMD EPYC).", "HSE06+SOC single point with band energies (8 atoms, 128 k-points, bands at 1 k-point): 4.7 min on 16 vCPUs (Intel Xeon).", "Together these used 1.8 vCPU-hours."]}}